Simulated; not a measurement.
{"formula": "USb2O6", "space_group": "C2/m", "property": "quasiparticle band gap", "method": {"name": "G₀W₀ from r²SCAN with the DFT code's correction for the incomplete basis, without phonons or spin–orbit coupling, but for the values that name the coupling", "program": "The DFT code, with the basis correction from", "known_error": "In our tests on 2 compounds of Ce, G₀W₀ from r²SCAN with the basis correction and the self-energy's diagonal alone was 0.5 eV (382%) wider than the one measured band gap, of 0.13 eV. It lay 0.07 eV below one measured optical gap (2%), which an exciton can lower. Spin–orbit coupling was included in those tests. No compound of uranium was in those tests."}, "notes": ["For the gap with spin–orbit coupling, each band edge is moved as the coupling moves it in r²SCAN.", "Excitons absorb light below this gap: by some tens of meV in a covalent semiconductor, by up to several tenths of an eV in an oxide, and by 1 to 4 eV where molecular ions or separate groups, such as NO₂⁻ or VO₄³⁻, hold them.", "Coordinates of k are in the reciprocal axes of the conventional cell."], "caution": "Some of these results are doubtful; see the notes after them.", "structure": {"cell": {"a": 13.542, "b": 3.975, "c": 5.054, "beta": 103.96}, "sites": [["U", "2a", 0, 0, 0], ["Sb", "4i", 0.3085, 0, 0.2646], ["O", "4i", 0.0837, 0, 0.3402], ["O", "4i", 0.1962, 0, 0.9039], ["O", "4i", 0.4321, 0, 0.1277]], "relaxed_in": "r²SCAN+rVV10", "starting_structure": "a measured one from the Crystallography Open Database"}, "values": {"band_gap_eV": 2.93, "gap_type": "direct, or nearly so", "valence_top_at": "Γ", "conduction_bottom_at": "Γ", "least_direct_gap_eV": 2.93, "numerical_error_eV": 0.25, "quasiparticle_weight_at_valence_top": 0.78, "quasiparticle_weight_at_conduction_bottom": 0.68, "gap_between_the_same_states_in_r²SCAN_eV": 1.42, "gap_between_the_same_states_with_bare_exchange_eV": 13.7, "band_gap_with_spin_orbit_eV": 2.75, "least_direct_gap_with_spin_orbit_eV": 2.75}, "ground_state": {"method": "r²SCAN+rVV10", "program": "dft", "energy_above_hull_meV_per_atom": 7, "band_gap_eV": 1.42, "band_gap_with_spin_orbit_eV": 1.24, "magnetic_order": "none"}, "notes_on_the_results": {"notes": ["G₀W₀ starts from r²SCAN without rVV10, whose gap on this structure is 1.42 eV.", "Other k-points, in another valley or along a flat band, lie so near an edge in energy that whether the gap is direct is too close to tell. Taken at face value, the conduction band is about as high at the zone-boundary point k = (0, 0, 0.5) as at Γ.", "On 96 k-points, with the screening and the empty bands cut off at 100 eV, G₀W₀'s gap is an unconverged 3.44 eV between the final edge states. Extrapolating the mesh, from 48 and 96 points, changes that by 0.00 eV. The DFT code's own correction for the incomplete basis, taken from two further runs on that finer mesh, one without it and one with it and with the program's own choice of bands and screening cutoff, changes it by −0.50 eV. The numerical error is about ±0.25 eV, mostly from the basis. The basis's share of that error isn't measured for this crystal, but is taken as 40% of the correction, and at least 0.25 eV.", "G₀W₀ more than doubles r²SCAN's gap, so it depends more than usual on that start. In our tests on 14 such crystals (with an extrapolated basis), a start from HSE06 gave 0.1 to 1.3 eV more, with a median of 0.45.", "The compact f levels of uranium converge very slowly with the basis in GW, so where they form a band edge, the gap rests on the DFT code's correction for that basis, and may be off by a few tenths of an eV. Its accuracy isn't established for uranium, where the error may be larger.", "An empty f level of uranium may form the conduction bottom.", "As is usual, this G₀W₀ takes only the self-energy's diagonal, and linearises the quasiparticle equation. The weights Z are from the runs without the basis correction.", "The DFT code gives the quasiparticle levels and their correction for the basis, and our own scripts extrapolate them in k-points and interpolate them onto a denser mesh of k-points."]}, "run_times": {"this_property": ["G₀W₀@r²SCAN quasiparticle energies with their ground state (9 atoms, 48 k-points, 340 bands, 100 eV screening cutoff): 74 s on 4 vCPUs (Intel Xeon).", "G₀W₀@r²SCAN quasiparticle energies with their ground state (9 atoms, 96 k-points, 340 bands, 100 eV screening cutoff): 25 s on 16 vCPUs (AMD EPYC).", "r²SCAN+rVV10 single point with band energies (9 atoms, 72 k-points, bands at 27 k-points): 10 s on 4 vCPUs (Intel Xeon).", "G₀W₀@r²SCAN quasiparticle energies without the basis correction, with their ground state (9 atoms, 96 k-points, 340 bands, 100 eV screening cutoff): 75 s on 16 vCPUs (Intel Xeon).", "G₀W₀@r²SCAN quasiparticle energies with the basis correction, with their ground state (9 atoms, 96 k-points, 238 bands, 100 eV screening cutoff): 66 s on 16 vCPUs (Intel Xeon).", "r²SCAN single point, 2 runs (9 atoms): 5 s (72 k-points) and 30 s (336 k-points) on 4 vCPUs.", "r²SCAN single point with band energies, 2 runs (9 atoms, 72 k-points): 9 s (bands at 20 k-points) and 16 s (bands at 137 k-points) on 4 vCPUs (AMD EPYC).", "r²SCAN+SOC single point with band energies (9 atoms, 72 k-points, with a search for the band edges over many further k-points): 10 s on 16 vCPUs (Intel Xeon).", "Together these used 57 vCPU-minutes."]}}